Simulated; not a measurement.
{"formula": "CsBi(SeO4)2", "space_group": "R-3", "property": "orbital make-up of the electronic states", "method": {"name": "r²SCAN, with Löwdin's projections of the states", "program": "our DFT code", "known_error": "In our tests on 61 crystals, our DFT code and VASP agreed within 0.05 eV on a centre and 1 point on a share nine times in ten, but another choice of orbitals often changes a share by 10 to 60% of itself, and typically moves a centre by 0.1 eV, or by 0.3 for an early metal's d and 0.7 for a metal's p."}, "notes": ["Our DFT code projects the states on free atoms' orbitals, made orthogonal by Löwdin's method, and our own script averages over energy, so counts and shares are approximate.", "A shell's centre is the mean energy of the middle 80% of its filled states, over all its element's atoms, and its marks are the means around their 10% and 90% points. Its count includes its share of the bonds, so a formally empty shell has one too.", "What a shell has below the lowest energy that is counted, as in the 2s bands of N, O and F, is left out, so its count can be short.", "Energies are from the valence-band top, and states are counted down to −12 eV, or −17 for Cs 5p and Bi 6s. A shell may have gaps between its marks, so its centre is a mean and needn't be a level. Weight in a distant band can pull a mark far out, and the centre too.", "The shares of the highest filled and the lowest empty state are means over any states that are degenerate with them. Those within 0.3 eV can differ, since a flatter band nearby can outweigh that state.", "The rest of the states lies in shells that aren't named, such as most elements' outer s, or in no orbital, as between the atoms. At the lowest empty state it is so large that the named shells are a poor description. Most metals' empty p shells aren't projected on, so their neighbours' counts and shares take in part of that weight.", "The empty d shell of Cs isn't projected on, so the other atoms' shares take in part of that weight.", "These states are calculated without spin–orbit coupling, which would split Bi 6p, Cs 5p and Se 4p.", "The remaining notes are on the crystal's structure and ground state.", "With spin–orbit coupling a gap in r²SCAN is usually too narrow, so it needn't be nearer the real one than the gap without."], "values": {"filled_shells": {"Cs 5p": {"electrons_per_atom": 6.0, "centre_eV": -5.54, "lower_mark_eV": -5.9, "upper_mark_eV": -4.8}, "Bi 6s": {"electrons_per_atom": 1.9, "centre_eV": -7.75, "lower_mark_eV": -11.0, "upper_mark_eV": -0.3}, "Bi 6p": {"electrons_per_atom": 1.1, "centre_eV": -4.4, "lower_mark_eV": -8.3, "upper_mark_eV": -2.0}, "Se 4p": {"electrons_per_atom": 1.4, "centre_eV": -5.42, "lower_mark_eV": -6.4, "upper_mark_eV": -3.4}, "O 2p": {"electrons_per_atom": 4.9, "centre_eV": -2.38, "lower_mark_eV": -6.3, "upper_mark_eV": -0.7}}, "shares_within_0.3_eV_of_the_valence_band_top_percent": {"O 2p": 84, "Bi 6s": 13, "the rest": 3}, "shares_within_0.3_eV_of_the_conduction_band_bottom_percent": {"Bi 6p": 32, "O 2p": 29, "Se 4p": 1, "the rest": 38}, "shares_of_the_highest_filled_state_percent": {"O 2p": 83, "Bi 6s": 13, "the rest": 3}, "shares_of_the_lowest_empty_state_percent": {"Bi 6p": 30, "O 2p": 27, "Se 4p": 1, "the rest": 42}}, "structure": {"cell": {"a": 5.341, "c": 26.951}, "sites": [["Cs", "3a", 0, 0, 0], ["Bi", "3b", 0, 0, 0.5], ["Se", "6c", 0, 0, 0.24], ["O", "6c", 0, 0, 0.3], ["O", "18f", 0.0027, 0.2931, 0.2187]], "relaxed_in": "r²SCAN", "starting_structure": "a calculated one from the Alexandria database"}, "ground_state": {"method": "r²SCAN", "program": "our DFT code", "energy_above_hull_meV_per_atom": 0, "magnetic_order": "none"}, "notes_on_the_results": {"notes": ["The highest energy at which Cs 5p holds most of the states is −5.29 eV, with no empty range between that and the next filled states.", "The remaining notes are on the crystal's structure and ground state.", "Without spin–orbit coupling, a wide gap in r²SCAN of an oxide of Bi is typically within about 10% of the measured edge of absorption."]}, "run_times": {"this_property": ["Our DFT code, r²SCAN single point with density of states (12 atoms, 6×6×6 k-mesh, 12×12×12 k-mesh for the density of states): 16 s on 16 vCPUs (AMD EPYC)."]}}